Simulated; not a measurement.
{"formula": "GdNiBi", "space_group": "F-43m", "property": "magnetic ground state among collinear orders", "method": {"name": "r²SCAN", "program": "dft", "known_error": "On compounds whose moments are Gd's in our tests, it told rightly whether a magnet has a net moment or is an antiferromagnet in 74 of 88, and gave a net moment to 14 of the 68 antiferromagnets. Its competing phases and elements may have used one too. Put on one zero, their energies agreed within 0.13 meV per atom in nine of ten, but about one magnetic run in fifty ended in another state."}, "notes": ["The moments are spins alone, and a site's is that within a sphere whose radius is about 0.4 of its atom's shortest bond.", "The values with spin–orbit coupling rest on a further run, with no atom moved and the spins started along c. All the others leave it out.", "Without spin–orbit coupling, the gap in r²SCAN of a compound of Pb, Bi or Po can be far wider than the real one, as it is in PbTe and Bi₂Te₃."], "caution": "Some of these results are doubtful; see the notes after them.", "values": {"magnetic_order": "antiferromagnetic", "kind_of_order_is_decided_in_this_method": true, "net_moment_μB_per_formula_unit": 0.0, "site_moments_μB": {"Gd": [7.06, -7.06], "Ni": [0.06, -0.06]}, "with_spin_orbit": {"sizes_of_spin_moments_μB": {"Gd": 7.03}}, "without_it_on_the_same_k_points": {"sizes_of_spin_moments_μB": {"Gd": 7.06}}, "list_of_orders": [{"order": "the ground state's order (spins opposed in half of the Gd–Gd pairs at 4.59 Å and all at 6.49 Å)", "energy_meV_per_magnetic_atom": -5.5}, {"order": "spins opposed in 2/3 of the Gd–Gd pairs at 4.59 Å and 1/3 at 6.49 Å", "energy_meV_per_magnetic_atom": -0.8}, {"order": "parallel spins", "energy_meV_per_magnetic_atom": 0}, {"order": "spins opposed in 2/3 of the Gd–Gd pairs at 4.59 Å and none at 6.49 Å", "energy_meV_per_magnetic_atom": 0.6}]}, "structure": {"cell": {"a": 6.491}, "sites": [["Gd", "4a", 0, 0, 0], ["Ni", "4c", 0.25, 0.25, 0.25], ["Bi", "4b", 0.5, 0.5, 0.5]], "relaxed_in": "r²SCAN", "starting_structure": "a calculated one from the Materials Project"}, "ground_state": {"method": "r²SCAN", "program": "dft", "energy_above_hull_meV_per_atom": 4}, "notes_on_the_results": {"notes": ["By their coarse meshes of k-points, the list's energies can be several meV off.", "Spins are opposed in half of the Gd–Gd pairs at 4.59 Å and in all at 6.49 Å. The spins form alternating (111) layers, 3.7 Å apart.", "This is the lowest state found from four collinear starts. The list's distances and energies, per Gd, are from rougher runs with fewer k-points, on the structure relaxed from parallel spins. With the full k-points, and relaxed only where that promised a gain, this state lies 5.5 meV per Gd below parallel spins. Relaxing this order promised next to no gain, so its structure is the one to which the parallel start relaxed."]}}